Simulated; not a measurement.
{"formula": "Mg2RhPt9", "space_group": "P4/mmm", "property": "orbital make-up of the electronic states", "method": {"name": "r²SCAN, with Löwdin's projections of the states", "program": "our DFT code", "known_error": "In our tests on 61 crystals, our DFT code and VASP agreed within 0.05 eV on a centre and 1 point on a share nine times in ten, but another choice of orbitals often changes a share by 10 to 60% of itself, and typically moves a centre by 0.1 eV, or by 0.3 for an early metal's d and 0.7 for a metal's p."}, "notes": ["Our DFT code projects the states on free atoms' orbitals, made orthogonal by Löwdin's method, and our own script averages over energy, so counts and shares are approximate.", "A shell's centre is the mean energy of the middle 80% of its filled states, over all its element's atoms, and its marks are the means around their 10% and 90% points. Its count includes its share of the bonds, so a formally empty shell has one too.", "Energies are from the Fermi level, and states are counted down to −12 eV. A shell may have gaps between its marks, so its centre is a mean and needn't be a level. Weight in a distant band can pull a mark far out, and the centre too.", "Densities of states are of both spins, and are converged to about 5%, except beside narrow peaks and in dips. Those at the Fermi level are averaged over about 0.1 eV, so beside a steep edge they take in its tail.", "The rest of the states lies in shells that aren't named, such as most elements' outer s, or in no orbital, as between the atoms. Most metals' empty p shells aren't projected on, so their neighbours' counts and shares take in part of that weight.", "These states are calculated without spin–orbit coupling, which would split Pt 5d.", "The remaining notes are on the crystal's structure and ground state.", "The magnetic orders were compared without spin–orbit coupling, which is strong on Rh, and can change which is lowest.", "r²SCAN can give a metal moments that are too large, or that the real one lacks, and can choose the wrong order."], "caution": "The crystal's structure or ground state is in some doubt; see the notes after the results.", "structure": {"cell": {"a": 3.919, "c": 11.797}, "sites": [["Mg", "2g", 0, 0, 0.3348], ["Rh", "1a", 0, 0, 0], ["Pt", "1c", 0.5, 0.5, 0], ["Pt", "2e", 0, 0.5, 0.5], ["Pt", "2h", 0.5, 0.5, 0.3336], ["Pt", "4i", 0, 0.5, 0.1658]], "relaxed_in": "r²SCAN", "starting_structure": "a calculated one from the Alexandria database"}, "values": {"filled_shells": {"Rh 4d": {"electrons_per_atom": 8.2, "centre_eV": -2.77, "lower_mark_eV": -5.8, "upper_mark_eV": -0.5}, "Pt 5d": {"electrons_per_atom": 9.0, "centre_eV": -3.44, "lower_mark_eV": -5.9, "upper_mark_eV": -1.0}}, "states_at_the_fermi_level_per_eV_per_atom": 0.87, "mean_states_per_eV_per_atom_in_ranges_from_the_fermi_level": {"−1.5 to 0 eV": 0.97, "−0.3 to 0 eV": 0.79, "0 to 0.3 eV": 0.94, "0 to 1.5 eV": 0.48}, "shares_at_the_fermi_level_percent": {"Pt 5d": 78, "Rh 4d": 13, "the rest": 8}, "states_at_the_fermi_level_per_eV_per_atom_of_its_element": {"Rh 4d": 1.36, "Pt 5d": 0.91}}, "ground_state": {"method": "r²SCAN", "program": "our DFT code", "energy_above_hull_meV_per_atom": 4, "magnetic_order": "antiferromagnetic", "kind_of_order_is_decided_in_this_method": false}, "notes_on_the_results": {"notes": ["Within 1.5 eV of the Fermi level the density of states, per eV and atom and averaged over about 0.1 eV, is highest (1.34) at the lower end of that range. Within 1.5 eV of the Fermi level it is lowest (0.17) at the upper end of that range.", "The remaining notes are on the crystal's structure and ground state.", "The magnetic order is undecided, since the lowest states are too close to rank with confidence."]}, "run_times": {"this_property": ["Our DFT code, r²SCAN single point with density of states (24 atoms, 243 k-points, 867-point k-mesh for the density of states, spin-polarised): 1.9 min on 16 vCPUs (Intel Xeon)."]}}